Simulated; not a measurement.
{"formula": "Fe2Ni3Rh3", "space_group": "Pmmm", "property": "Bader charges", "method": {"name": "r²SCAN, with Bader's analysis of the density", "program": "our DFT code", "known_error": "In our tests on over 100 crystals, our DFT code's and VASP's mean charges of an element differed by 0.01 e in the median, and by about 0.3 e at most, in perchlorates, where our DFT code's match a calculation with all the electrons."}, "notes": ["Sites are numbered by element in the order of the structure's list, and are given only where an element's atoms differ by 0.05 e or more.", "A Bader charge is not an oxidation state: in a salt it's usually smaller, and in an alloy it also counts how the atoms share the space.", "Our own script averages the atoms' charges, and gives any maximum of the density on a bond between two like atoms of a non-metal or metalloid to those atoms.", "Electrons between the atoms, as in an electride, count as an atom's unless the density has a maximum there.", "The remaining notes are on the crystal's structure and ground state.", "r²SCAN puts the magnetic metals Cr, Fe and Co too low in energy beside many of their compounds, so one that has been made can seem unstable, most of all where that element is among its competing phases.", "r²SCAN can give a metal moments that are too large, or that the real one lacks, and can choose the wrong order."], "caution": "The crystal's structure or ground state is in some doubt; see the notes after the results.", "structure": {"cell": {"a": 3.703, "b": 3.726, "c": 7.156}, "sites": [["Fe", "2q", 0, 0, 0.2448], ["Ni", "1e", 0, 0.5, 0], ["Ni", "2t", 0.5, 0.5, 0.2439], ["Rh", "1b", 0.5, 0, 0], ["Rh", "1d", 0.5, 0, 0.5], ["Rh", "1g", 0, 0.5, 0.5]], "relaxed_in": "r²SCAN", "starting_structure": "a calculated one from the Alexandria database"}, "values": {"mean_charges_e": {"Fe": 0.66, "Ni": -0.01, "Rh": -0.44}, "charges_of_unlike_sites_e": {"Ni1": -0.05, "Ni2": 0.02, "Rh1": -0.54, "Rh2": -0.38, "Rh3": -0.39}, "mean_basin_volumes_Å3": {"Fe": 10.1, "Ni": 11.1, "Rh": 15.1}}, "ground_state": {"method": "r²SCAN", "program": "our DFT code", "energy_above_hull_meV_per_atom": 20, "magnetic_order": "ferromagnetic"}, "notes_on_the_results": {"notes": ["The remaining notes are on the crystal's structure and ground state.", "The ground state leaves out spin–orbit coupling, which is strong on Rh, and can change or remove the moments, and with them the order and any gap."]}, "run_times": {"this_property": ["Our DFT code, r²SCAN single point with Bader charges (8 atoms, 900 k-points, spin-polarised): 41 s on 16 vCPUs (AMD EPYC)."]}}